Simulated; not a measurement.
{"formula": "Ge3AsP2", "space_group": "C2/m", "property": "one free layer's structure and bands, and the energy to peel it off the crystal", "method": {"name": "r²SCAN+rVV10, with HSE06 for the gap that is marked so", "program": "dft", "known_error": "In our tests its exfoliation energies lay within the wide scatter of measurements for three crystals and 35% under the one measurement for a fourth, the gaps of 11 monolayers were on average a fifth narrower than tunnelling spectra give on a substrate (which itself narrows them), and the ionisation energies of three dichalcogenides were within 0.15 eV of the usual values on a substrate, so that with the narrow gaps their affinities came out 0.4 to 0.6 eV too large, while wide-gap BN's ionisation energy was 1.5 eV too small. Those tests were all without HSE06."}, "notes": ["Here k is in the reciprocal vectors of the layer's cell.", "The layer's values leave out spin–orbit coupling.", "The layer was relaxed with about 14 Å of vacuum between its images, keeping its symmetry, and wasn't tested for distortions or unstable vibrations. Its cell is converged to about 0.3% by its stress, with any steps made between relaxations in fixed cells.", "The space group and the ground state are the bulk crystal's, as are the sizes of the errors in the later notes, though their warnings about the method hold for the layer too."], "caution": "Some of these results are doubtful; see the notes after them.", "structure": {"free_layer": {"layer_group_in_its_standard_setting": "c2/m11", "cell": {"a": 3.652, "b": 10.867, "gamma": 99.67}, "columns": ["element", "x", "y", "height_Å"], "atoms": [["Ge", 0.6816, 0.3631, -1.3], ["Ge", 0.3183, 0.6365, -1.156], ["Ge", 0.0554, 0.1107, -0.276], ["Ge", 0.9446, 0.8893, 0.276], ["Ge", 0.6817, 0.3635, 1.156], ["Ge", 0.3184, 0.6369, 1.3], ["As", 0.8856, 0.7711, -1.853], ["As", 0.1144, 0.2289, 1.853], ["P", 0.2266, 0.4533, -2.417], ["P", 0.5745, 0.149, -1.707], ["P", 0.4255, 0.851, 1.707], ["P", 0.7734, 0.5467, 2.417]], "relaxed_in": "r²SCAN+rVV10"}, "bulk_crystal": {"cell": {"a": 15.792, "b": 3.677, "c": 9.457, "beta": 103.54}, "sites": [["Ge", "4i", 0.0686, 0, 0.0932], ["Ge", "4i", 0.2584, 0, 0.7122], ["Ge", "4i", 0.3699, 0, 0.5701], ["As", "4i", 0.032, 0, 0.3353], ["P", "4i", 0.3371, 0, 0.3158], ["P", "4i", 0.346, 0, 0.9484]], "relaxed_in": "r²SCAN+rVV10", "starting_structure": "a calculated one, made by putting other elements into a structure from the Materials Project or the Crystallography Open Database and relaxing it with the learned potential PET-OMat"}}, "values": {"exfoliation_energy_meV_per_Å2": 18.5, "exfoliation_energy_meV_per_atom": 61, "layer_band_gap_eV": 1.97, "layer_gap_is_direct": false, "layer_least_direct_gap_eV": 2.09, "layer_valence_top_at": "a point near k = (0.06, 0.31)", "layer_conduction_bottom_at": "a point near k = (0.4, −0.2)", "layer_band_gap_hse06_eV": 2.41, "layer_ionisation_energy_eV": 5.83, "layer_electron_affinity_eV": 3.86, "layer_magnetic_order": "none", "layer_thickness_between_outermost_nuclei_Å": 4.83, "layer_strain_when_freed_percent": {"least": -0.9, "greatest": -0.7}, "layer_spacing_in_the_crystal_Å": 6.72, "shortest_contact_between_layers_Å": 3.49}, "ground_state": {"method": "r²SCAN+rVV10", "program": "dft", "energy_above_hull_meV_per_atom": 1, "magnetic_order": "none"}, "notes_on_the_results": {"notes": ["Where the edges lie is less sure than the gap, since other valleys may come close.", "In HSE06, by the DFT code, at the same positions and without spin–orbit coupling, the layer's gap is 2.41 eV, indirect by 0.11 eV. The crystal's gap in HSE06 is 1.09 eV.", "The shortest contact between the crystal's layers is As–As, which may be partly a chemical bond, unlike those in the van der Waals crystals of our tests.", "The remaining notes are on the crystal's structure and ground state.", "At its size, the gap in r²SCAN+rVV10 is typically 20 to 40% too narrow, by our tests, and can be under half the real one."]}, "run_times": {"this_property": ["r²SCAN+rVV10 single point, 10 runs (12 atoms): from 16 s (21 k-points, cell with vacuum) to 49 s (27 k-points, cell with vacuum) on 4 vCPUs, summing to 4.0 min.", "r²SCAN+rVV10 relaxation in a fixed cell, 4 runs (12 atoms, 27 k-points, cell with vacuum): from 18 s to 1.7 min (both of those: 5 steps) on 4 vCPUs, summing to 3.1 min.", "r²SCAN+rVV10 single point with band energies, 4 runs (12 atoms, 21 k-points, cell with vacuum): from 11 s to 18 s (both of those: bands at 30 k-points) on 16 vCPUs (AMD EPYC), summing to 59 s.", "HSE06 single point with band energies (12 atoms, 20 k-points, bands at 4 k-points): 38 s on 32 vCPUs (AMD EPYC).", "HSE06 single point with band energies (12 atoms, 60 k-points, bands at 4 k-points): 37 s on 16 vCPUs (AMD EPYC).", "Together these used 74 vCPU-minutes."]}}